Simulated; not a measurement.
{"material": "amorphous SiO₂/largely crystalline HfO₂ with an oxide layer of 75% Zr and 25% Sn", "family": "dipole layers between amorphous silica and largely crystalline hafnia", "design": {"dopant": "Zr", "codopant": "Sn", "share": 25}, "added_cations_1e14_per_cm2": {"Sn": 1.81, "Zr": 5.44}, "method": "Learned potentials made this structure. NEP89 quenched the two films, and PET-MAD relaxed them, and then, with every mass set to 25 u, melted the middle of the stack at 5000 K, held it at 3200 K for 4.5 ps, cooled it to 1400 K in 9 ps and then to 100 K, and relaxed it. r²SCAN at 500 eV (PAW, Γ point, dipole correction) then relaxed it for up to 12 steps, towards 0.12 eV/Å. Atoms tagged 0 stayed where the potentials put them, and those tagged 2 moved as one body. The undoped stacks' and crystalline oxides' values were calculated beforehand in the DFT code, with the same PAW files. A threshold shift is the vacuum step of a blank, which is the same stack with a layer of HfO₂, less this stack's.", "check_against_measurements": "This method missed its check: for six elements, differences between mean shifts were 0.32 V off, where 0.25 was allowed and predicting no change gives 0.44. That supports a large change's direction, and not its size. The other quantities are unchecked. No measured shift was compared for Sn. No measured shift was compared for Zr.", "limits": "There is no silicon channel, gate metal or fixed charge, and the layer was put at the interface by hand. The potentials have no explicit long-range electrostatics. PET-MAD's energies favour large dipoles more than r²SCAN's do, so it probably exaggerates differences between layers. The slab's free faces can set its gap. The melt's height is fixed by an assumed volume for each oxide, which the added thickness mostly repeats.", "note": "This is one small glass. Its step scatters from glass to glass by 0.6 to 1.2 V, depending on the layer, so only the mean of many is a prediction. A state's shares are as the DFT code divides it among the atoms, and another division would give other shares.", "zero_of_the_shifts": "The blank only adds HfO₂ to HfO₂, which should shift nothing, yet its vacuum step lies 0.26 ± 0.05 V from that of the stack with no layer, for an unknown cause. So the zero of these shifts is unsure by about that much, and those from the blank were mostly more negative than the measured ones. This layer's mean shift is negative from the blank and positive from the stack with no layer, so the calculation doesn't show which way it moves a threshold.", "threshold_shift_of_all_cells_V": {"mean": -0.15, "standard_error": 0.069, "cells": 124, "mean_from_the_stack_with_no_layer": 0.107}, "r2SCAN": {"vacuum_step_hafnia_less_silica_eV": 0.273, "slab_gap_eV": 0.745, "highest_filled_state_shares": {"Si": 0.0, "O": 0.95, "Hf": 0.05, "Zr": 0.0, "Sn": 0.0}, "lowest_empty_state_shares": {"Si": 0.02, "O": 0.55, "Hf": 0.0, "Zr": 0.04, "Sn": 0.39}, "threshold_shift_V": -1.692, "largest_force_left_eV_per_angstrom": 0.905, "dopants": {"Sn": {"effective_coordination_number": 4.31, "oxygen_bond_angstrom": 2.021, "share_of_its_oxygens_on_Si": 0.5, "share_of_its_oxygens_on_Hf": 0.12}, "Zr": {"effective_coordination_number": 4.79, "oxygen_bond_angstrom": 2.047, "share_of_its_oxygens_on_Si": 0.43, "share_of_its_oxygens_on_Hf": 0.52}}, "Si_O_Si_bridges": 39, "oxygens_on_one_Si": 18, "O_O_bonds": 0}, "structure_from_the_learned_potentials": {"cell_angstrom": [10.5, 10.5, 29.0], "elements": "Si O O Si Si Si Si O O Si Si O Si O O O O O O Si O O Si O O O O Si O Si O Si O O O O O O Si O O O Si O Si O Si Si O Si O Si Si O O Si O O O O O O O Si O Si O O O O O O O O O Hf Hf Hf O O O Hf O Hf O Hf O Hf Hf Hf O O O Hf O O Hf Hf O O Hf Hf O O O Hf O O Hf O O Hf O O O O O Hf Hf O O Hf O O Hf O O Hf Hf O O O O O O O O O O O Hf O O O O O O O O Zr Sn O O Sn O O Zr Zr O O O Zr Zr O O Zr O O", "tags": "000110000011010101110110011001011111011101001111100011011110010010101010121212222212222122112112112121211122111211212122112212222111211211211122111111111111111111111111", "positions_angstrom": [[0.76, 0.581, 5.783], [4.452, 4.374, 7.949], [8.65, 3.185, 6.672], [6.114, 6.526, 15.284], [10.195, 3.545, 10.265], [4.683, 7.5, 6.482], [5.706, 1.906, 5.876], [0.191, 9.733, 6.49], [2.17, 0.05, 5.13], [8.631, 1.666, 6.083], [7.245, 7.127, 10.715], [3.615, 8.222, 10.303], [9.533, 9.768, 7.632], [1.259, 6.473, 13.018], [4.379, 6.017, 5.87], [0.46, 4.659, 11.197], [1.183, 1.844, 6.708], [2.773, 1.65, 11.876], [0.821, 2.285, 10.174], [7.639, 5.385, 12.901], [5.341, 3.475, 5.611], [5.431, 10.063, 9.368], [3.839, 8.304, 15.94], [3.704, 10.429, 7.386], [3.813, 7.754, 7.838], [5.805, 2.132, 11.804], [8.924, 2.941, 11.049], [9.352, 4.511, 7.276], [2.787, 3.875, 5.972], [0.3, 5.144, 12.767], [4.206, 8.718, 5.492], [6.746, 5.12, 19.041], [10.101, 9.994, 9.096], [4.037, 9.853, 15.337], [0.702, 4.043, 13.855], [5.997, 8.051, 11.044], [7.197, 1.58, 5.333], [4.66, 9.985, 11.955], [3.263, 4.354, 9.1], [0.144, 9.127, 11.433], [8.646, 0.603, 7.325], [3.681, 1.553, 9.377], [1.56, 3.396, 6.92], [2.054, 3.38, 8.465], [2.857, 7.464, 9.099], [6.03, 4.976, 15.732], [9.116, 9.253, 12.017], [2.276, 1.502, 10.29], [1.358, 8.088, 9.155], [7.62, 7.162, 7.631], [9.89, 1.242, 5.09], [4.726, 0.668, 8.416], [4.918, 9.14, 10.632], [3.657, 3.955, 10.585], [8.622, 8.436, 7.628], [0.78, 9.368, 9.984], [7.23, 6.839, 9.137], [3.91, 1.812, 14.32], [7.084, 5.684, 11.405], [9.582, 4.357, 8.872], [0.354, 4.46, 6.641], [7.582, 1.488, 14.275], [4.675, 0.869, 5.156], [4.265, 4.461, 6.325], [9.98, 6.767, 15.131], [3.661, 10.243, 5.76], [2.679, 5.875, 9.215], [8.454, 5.859, 7.047], [7.191, 3.885, 13.309], [5.608, 1.663, 7.493], [6.879, 7.463, 16.333], [6.298, 7.531, 6.744], [2.844, 5.04, 19.933], [6.573, 1.549, 23.908], [7.758, 8.38, 19.105], [5.135, 1.548, 22.382], [0.26, 2.904, 15.45], [10.39, 5.043, 22.378], [6.247, 10.296, 22.095], [9.018, 5.042, 23.846], [3.721, 6.803, 21.903], [10.385, 1.547, 22.379], [5.773, 1.98, 16.452], [5.132, 8.549, 22.388], [3.719, 10.301, 21.9], [7.72, 10.296, 23.48], [8.979, 3.287, 21.895], [3.718, 6.943, 19.515], [7.723, 6.795, 23.48], [7.723, 3.292, 23.478], [2.264, 1.16, 19.998], [2.322, 6.658, 18.064], [3.762, 8.553, 23.86], [1.107, 5.187, 18.706], [7.435, 5.431, 20.448], [8.973, 6.797, 21.895], [3.6, 10.177, 19.616], [9.006, 10.138, 19.794], [1.321, 8.548, 23.907], [10.335, 5.322, 20.213], [2.47, 6.797, 23.485], [0.811, 1.268, 18.324], [6.256, 3.296, 22.087], [10.101, 1.315, 20.077], [9.84, 1.553, 16.866], [3.133, 2.968, 19.843], [1.006, 3.295, 22.087], [6.578, 5.044, 23.908], [3.738, 1.268, 16.436], [4.921, 0.03, 18.01], [2.031, 9.311, 13.41], [2.472, 3.295, 23.481], [10.2, 1.445, 14.261], [10.004, 8.433, 20.393], [0.999, 6.797, 22.094], [4.86, 8.592, 20.214], [0.997, 10.298, 22.094], [8.891, 6.771, 19.793], [2.468, 10.298, 23.484], [9.014, 8.547, 23.85], [7.922, 5.78, 18.104], [6.495, 9.031, 17.694], [3.763, 1.548, 23.856], [3.728, 3.294, 21.899], [5.992, 1.775, 18.537], [6.248, 6.798, 22.096], [1.326, 5.045, 23.907], [10.384, 8.548, 22.38], [5.139, 5.045, 22.383], [8.261, 0.063, 11.692], [7.345, 0.416, 18.979], [4.617, 7.221, 14.936], [8.969, 10.298, 21.893], [5.302, 5.842, 19.024], [2.242, 8.0, 15.87], [6.574, 8.546, 23.91], [4.875, 1.58, 20.269], [7.513, 10.063, 16.415], [1.321, 1.551, 23.909], [2.384, 10.442, 17.692], [1.227, 8.486, 17.718], [8.723, 3.85, 15.725], [3.767, 5.046, 23.852], [9.013, 1.542, 23.853], [4.492, 8.123, 17.411], [9.359, 9.167, 13.631], [9.23, 5.542, 12.9], [6.939, 6.49, 13.864], [8.504, 7.906, 11.327], [6.906, 3.188, 15.298], [4.173, 3.051, 12.35], [10.267, 6.928, 18.056], [3.959, 4.638, 13.401], [3.472, 6.491, 12.768], [1.964, 10.428, 10.132], [1.362, 3.195, 18.866], [3.444, 0.077, 13.351], [7.697, 1.913, 12.295], [0.114, 9.325, 15.956], [1.897, 2.095, 16.327], [6.692, 3.574, 18.664], [9.143, 0.177, 15.426], [9.239, 5.724, 16.526], [0.342, 4.578, 16.905], [2.335, 8.616, 19.531], [0.595, 8.207, 14.345], [10.407, 9.9, 18.389], [3.958, 2.535, 18.086]]}, "structure_after_r2SCAN": {"cell_angstrom": [10.5, 10.5, 29.0], "elements": "Si O O Si Si Si Si O O Si Si O Si O O O O O O Si O O Si O O O O Si O Si O Si O O O O O O Si O O O Si O Si O Si Si O Si O Si Si O O Si O O O O O O O Si O Si O O O O O O O O O Hf Hf Hf O O O Hf O Hf O Hf O Hf Hf Hf O O O Hf O O Hf Hf O O Hf Hf O O O Hf O O Hf O O Hf O O O O O Hf Hf O O Hf O O Hf O O Hf Hf O O O O O O O O O O O Hf O O O O O O O O Zr Sn O O Sn O O Zr Zr O O O Zr Zr O O Zr O O", "tags": "000110000011010101110110011001011111011101001111100011011110010010101010121212222212222122112112112121211122111211212122112212222111211211211122111111111111111111111111", "positions_angstrom": [[0.76, 0.581, 5.783], [4.452, 4.374, 7.949], [8.65, 3.185, 6.672], [6.235, 6.537, 15.015], [10.227, 3.473, 10.171], [4.683, 7.5, 6.482], [5.706, 1.906, 5.876], [0.191, 9.733, 6.49], [2.17, 0.05, 5.13], [8.631, 1.666, 6.083], [7.329, 7.133, 10.684], [3.774, 8.009, 10.411], [9.533, 9.768, 7.632], [1.418, 6.468, 12.628], [4.379, 6.017, 5.87], [0.629, 4.551, 10.996], [1.183, 1.844, 6.708], [2.75, 1.744, 11.794], [0.772, 2.148, 10.029], [7.842, 5.323, 12.786], [5.341, 3.475, 5.611], [5.42, 9.986, 9.306], [3.944, 8.396, 15.605], [3.704, 10.429, 7.386], [3.813, 7.754, 7.838], [5.868, 2.24, 11.671], [8.977, 2.948, 11.021], [9.352, 4.511, 7.276], [2.787, 3.875, 5.972], [0.508, 5.06, 12.532], [4.206, 8.718, 5.492], [6.972, 5.054, 18.502], [10.15, 9.934, 9.104], [4.092, 9.939, 14.999], [1.108, 4.069, 13.62], [6.131, 8.089, 11.162], [7.197, 1.58, 5.333], [4.734, 10.08, 11.834], [3.264, 4.352, 9.081], [0.218, 9.214, 11.538], [8.646, 0.603, 7.325], [3.687, 1.543, 9.351], [1.56, 3.396, 6.92], [2.054, 3.38, 8.465], [2.918, 7.419, 9.132], [5.977, 5.012, 15.441], [9.076, 9.309, 11.909], [2.271, 1.498, 10.226], [1.446, 8.079, 9.28], [7.62, 7.162, 7.631], [9.89, 1.242, 5.09], [4.726, 0.668, 8.416], [5.018, 9.09, 10.611], [3.678, 3.943, 10.543], [8.622, 8.436, 7.628], [0.829, 9.37, 10.031], [7.148, 6.884, 9.116], [4.082, 1.907, 13.982], [7.259, 5.667, 11.314], [9.582, 4.357, 8.872], [0.354, 4.46, 6.641], [7.7, 1.554, 14.215], [4.675, 0.869, 5.156], [4.265, 4.461, 6.325], [10.302, 6.894, 14.777], [3.661, 10.243, 5.76], [2.664, 5.854, 9.186], [8.454, 5.859, 7.047], [7.294, 3.887, 13.245], [5.608, 1.663, 7.493], [6.887, 7.497, 16.084], [6.298, 7.531, 6.744], [3.053, 4.966, 19.615], [6.814, 1.442, 23.552], [7.952, 8.31, 18.825], [5.375, 1.441, 22.026], [0.45, 2.904, 15.173], [10.631, 4.936, 22.022], [6.488, 10.19, 21.74], [9.258, 4.935, 23.49], [3.962, 6.696, 21.547], [10.626, 1.44, 22.024], [5.908, 1.882, 16.157], [5.373, 8.442, 22.032], [3.96, 10.194, 21.544], [7.961, 10.189, 23.124], [9.22, 3.181, 21.539], [3.955, 6.836, 19.204], [7.964, 6.688, 23.125], [7.964, 3.186, 23.122], [2.445, 1.084, 19.678], [2.571, 6.61, 17.747], [4.002, 8.446, 23.504], [1.354, 5.126, 18.375], [7.611, 5.235, 19.958], [9.214, 6.691, 21.54], [3.812, 10.115, 19.346], [9.199, 10.014, 19.466], [1.562, 8.441, 23.552], [10.541, 5.239, 19.828], [2.711, 6.691, 23.129], [0.962, 1.208, 18.066], [6.497, 3.189, 21.731], [10.298, 1.199, 19.724], [9.984, 1.642, 16.594], [3.284, 2.897, 19.575], [1.247, 3.188, 21.731], [6.819, 4.937, 23.552], [3.901, 1.28, 16.241], [5.111, 0.045, 17.723], [2.685, 8.679, 13.034], [2.713, 3.188, 23.126], [10.311, 1.51, 13.932], [10.253, 8.329, 20.011], [1.24, 6.69, 21.738], [5.118, 8.511, 19.794], [1.238, 10.192, 21.738], [9.102, 6.68, 19.465], [2.709, 10.192, 23.128], [9.254, 8.44, 23.495], [8.159, 5.821, 17.654], [6.629, 9.007, 17.494], [4.004, 1.441, 23.501], [3.969, 3.187, 21.543], [6.204, 1.752, 18.25], [6.489, 6.691, 21.741], [1.567, 4.938, 23.552], [10.625, 8.441, 22.024], [5.38, 4.938, 22.028], [8.224, 0.086, 11.513], [7.508, 0.378, 18.748], [4.74, 7.335, 14.485], [9.21, 10.191, 21.538], [5.51, 5.754, 18.535], [2.396, 7.932, 15.516], [6.814, 8.44, 23.555], [5.076, 1.541, 19.925], [7.721, 10.004, 16.232], [1.561, 1.444, 23.553], [2.585, 10.402, 17.394], [1.482, 8.461, 17.471], [8.944, 3.982, 15.428], [4.007, 4.939, 23.497], [9.254, 1.435, 23.497], [4.612, 8.185, 17.03], [9.233, 9.21, 13.515], [9.445, 5.417, 12.75], [7.248, 6.502, 13.734], [8.641, 7.935, 11.141], [7.067, 3.282, 15.311], [4.252, 3.146, 12.279], [10.515, 6.909, 17.719], [4.33, 5.029, 13.026], [3.325, 6.714, 12.988], [2.053, 10.387, 10.207], [1.554, 3.134, 18.51], [3.442, 0.173, 13.096], [7.732, 1.944, 12.245], [0.471, 9.589, 15.461], [2.08, 2.044, 15.947], [7.002, 3.57, 17.798], [9.233, 0.284, 15.224], [9.571, 5.788, 16.195], [0.647, 4.616, 16.518], [2.565, 8.546, 19.224], [0.634, 8.396, 13.963], [10.553, 9.821, 17.965], [4.153, 2.554, 17.809]]}, "run_times": ["melt and quench of 2 cells with the learned potential PET-MAD, 64 runs (168 atoms): 4,384 to 7,392 s each on 4 vCPUs (AMD EPYC).", "r²SCAN relaxation, 128 runs (168 atoms): 112 to 1,447 s each on 16 vCPUs (AMD EPYC, Intel Xeon).", "HSE06 single point, 4 runs (168 atoms): 461 to 690 s each on 16 vCPUs (AMD EPYC, Intel Xeon)."]}